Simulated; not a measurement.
{"formula": "MgGaRhO4", "space_group": "P4_122", "property": "spin–orbit splittings at the band edges", "method": {"name": "r²SCAN with spin–orbit coupling", "program": "dft", "known_error": "In our tests on 11 semiconductors with no atom heavier than tellurium, r²SCAN's split-off energies were typically 5% under the measured ones (in Carrier and Wei, arXiv:cond-mat/0403409), while its gaps are usually too narrow, and its spin splittings have had only one test against measurement (Sakano et al., arXiv:1205.3005)."}, "notes": ["The bands, and so the gap, were made self-consistent with spin–orbit coupling, with no atom moved.", "The remaining notes are on the crystal's structure and ground state.", "In our tests on compounds of Rh, Ir, Pd, Pt or Au with oxygen or a halogen, the gap in r²SCAN was typically 30 to 50% narrower than HSE06's, which may itself be too wide."], "values": {"r²SCAN_gap_without_the_coupling_eV": 1.59, "r²SCAN_gap_with_the_coupling_eV": 1.6, "valence_top_at": "M", "conduction_bottom_at": "M", "valence_spin_splitting_meV": 0, "valence_spin_splitting_coefficient_α_eV_Å": "under 0.05", "conduction_spin_splitting_meV": 0, "conduction_spin_splitting_coefficient_α_eV_Å": "under 0.05"}, "structure": {"cell": {"a": 5.912, "c": 8.371}, "sites": [["Mg", "4a", 0, 0.2446, 0], ["Ga", "4c", 0.2513, 0.2513, 0.375], ["Rh", "4b", 0.5, 0.2449, 0], ["O", "8d", 0.0048, 0.2516, 0.7535], ["O", "8d", 0.2509, 0.4886, 0.9944]], "relaxed_in": "r²SCAN", "starting_structure": "a calculated one from the Open Quantum Materials Database"}, "ground_state": {"method": "r²SCAN", "program": "dft", "energy_above_hull_meV_per_atom": 0, "magnetic_order": "none"}, "notes_on_the_results": {"notes": ["Without the coupling, the conduction edge at M has three levels within 178 meV. With it, the second pair of levels there lies 173 meV higher than the first, and the third 183 meV higher. The closest fit to one threefold level has a split-off energy of 15 meV. That doesn't count as a value, since unrelated levels can fit so small an energy by chance.", "Without the coupling, the valence edge isn't a threefold level that lies clear of the other bands, so it gets no split-off energy.", "Spins at the valence edge: the band's two branches lie within 1 meV of each other. Near M they have no splitting that is linear in k, or one with a coefficient under 0.05 eV Å. The fit gives about 0.019, which is too small to be resolved here.", "Spins at the conduction edge: the band's two branches lie within 1 meV of each other. Near M they have no splitting that is linear in k, or one with a coefficient under 0.05 eV Å. The fit gives about 0.010, which is too small to be resolved here."]}, "run_times": {"this_property": ["r²SCAN+SOC single point with band energies (28 atoms, 36 k-points, with a search for the band edges over many further k-points): 66 s on 16 vCPUs (Intel Xeon)."]}}